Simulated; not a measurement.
{"formula": "Nb4FeP", "space_group": "P4/mcc", "property": "electric field gradients and quadrupole couplings", "method": {"name": "r²SCAN", "program": "dft", "known_error": "In our tests on 74 crystals, none a known magnet or with a U, 83 quadrupole couplings lay typically 10% from the measured ones, but small ones can be far off, and in four salts with nearly degenerate d orbitals Fe's Mössbauer splittings were mostly 1.6 to 3 times too large."}, "notes": ["The gradients are for atoms at rest. Vzz is the tensor's principal value of largest size. A coupling is the size of eQVzz/h, for the isotope's tabulated quadrupole moment Q (Stone, IAEA, INDC(NDS)-0833, 2021).", "The gradients are those of the magnetic state, whose order, uneven filling of the orbitals or slight distortion can give a site a gradient or an asymmetry that the structure's symmetry forbids. Where it makes a site's atoms differ, the largest is given. An NQR line leaves out the hyperfine field of that order, which would split it.", "The remaining notes are on the crystal's structure and ground state.", "r²SCAN puts the magnetic metals Cr, Fe and Co too low in energy beside many of their compounds, so one that has been made can seem unstable, most of all where that element is among its competing phases.", "r²SCAN can give a metal moments that are too large, or that the real one lacks, and can choose the wrong order."], "caution": "Some of these results are doubtful; see the notes after them.", "values": {"sites": {"Nb": {"Vzz_1e21_V_per_m2": 3.68, "asymmetry": 0.79, "Vzz_axis": "at right angles to c", "isotope": "93Nb", "quadrupole_coupling_size_MHz": 28.5, "highest_NQR_line_MHz": 4.5}, "Fe": {"Vzz_1e21_V_per_m2": 0.47, "asymmetry": 0.0}, "P": {"Vzz_1e21_V_per_m2": 7.67, "asymmetry": 0.0}}}, "structure": {"cell": {"a": 6.168, "c": 4.992}, "sites": [["Nb", "8m", 0.1622, 0.3378, 0], ["Fe", "2a", 0, 0, 0.25], ["P", "2c", 0.5, 0.5, 0.25]], "relaxed_in": "r²SCAN", "starting_structure": "a calculated one from the Materials Project"}, "ground_state": {"method": "r²SCAN", "program": "dft", "energy_above_hull_meV_per_atom": 131, "magnetic_order": "ferromagnetic"}, "notes_on_the_results": {"notes": ["By Löwdin's projections, Nb's d orbitals hold 4.36 electrons, and dxy + dx²−y² − (dxz + dyz)/2 − dz² is +0.03, with z along the axis of Vzz. These counts move charge from anions to cations, so they compare only between sites with like neighbours, and to about 0.03 electron. A positive imbalance makes Vzz more positive, but uneven p orbitals, which aren't counted, often outweigh it.", "At Fe and P, a coarser mesh of k-points may change the gradient by up to a quarter, or by 0.04 × 10²¹ V/m² where it is small."]}, "run_times": {"this_property": ["r²SCAN single point with electric field gradients, 2 runs (12 atoms, spin-polarised): 23 s (448 k-points) and 31 s (1,008 k-points) on 16 vCPUs (AMD EPYC).", "r²SCAN single point (12 atoms, 448 k-points, spin-polarised): 27 s on 16 vCPUs (AMD EPYC).", "Together these used 22 vCPU-minutes."]}}